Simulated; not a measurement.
{"step": "Hf(CH3O)(MeCp)2(NH2)* → Hf(CH3OH)(MeCp)2(NH)*", "abbreviations": {"MeCp": "methylcyclopentadienyl, C6H7"}, "face": "HfN(100)", "about": "Part of a network of reactions for the thermal atomic layer deposition of HfN on itself. The slab was cut from the crystal at rev-vdW-DF2's lattice (a = 4.529 Å), and is 6.9 Å thick, with its lowest 50% of atoms held and Hf and N outermost. In rev-vdW-DF2 it had the lowest surface energy of 6 endings with the film's own formula, of 6 low-index faces that aren't polar, each in its smallest cell. In rev-vdW-DF2's tests of this slab with Cl, CO and an adatom, a finer k-mesh than the energies' moved an energy of adsorption by up to 0.02 eV (1.1%), a wider cell (where the site was the same) by 0.01 eV (0.6%), and more held layers by 0.07 eV (3.0%), where the percentages are of those energies' mean size. Its low work function can bring the program's warning of density in the vacuum, but 7.5 Å more vacuum moved the energies of NH₃, NH₂ and Br by at most 0.001 eV (0.1% of their binding). Vibrations are taken on a rigid slab, so by the reduced mass the stretch of a bond to one of its N, other than H's, can be a quarter or more too low.", "method": "Plane-wave PAW DFT in our DFT code. rev-vdW-DF2 made the structures and vibrations, from starts that learned potentials proposed, and r²SCAN+rVV10, optB88-vdW and RPBE are single points on those structures. optB88-vdW is close kin to rev-vdW-DF2, so their agreement shows little, and RPBE has no dispersion, so it binds large fragments too weakly. A star marks what is adsorbed. Each fragment is alone in its cell on a clean face, where a film that grows is crowded and rough. Energies are electronic, with no zero-point energy unless they say so. The slab is Hf60N60, with its lowest 60 atoms held, in a cell of 1.54 nm² by 27.5 Å, with a dipole correction. Its k-mesh is 2×2 shifted for structures and 3×3 shifted for energies, which are extrapolated from a Gaussian smearing of 0.2 eV. Each energy had a search for lower electronic states. rev-vdW-DF2's also tested for a magnet, and the other methods have spin only where it found one. Wavenumbers are with the slab held still, so by the reduced mass the stretch of a bond to one of its atoms is too low, by up to about half where that atom is much the lighter. Reactants and products are each at their lowest found, and apart, from runs that aren't among those timed here. Atoms count as bonded within 1.22 times the sum of their covalent radii plus 0.1 Å, and hollows of different stacking aren't told apart.", "search": "The learned potential PET-MAD began 18 scans and 40 guesses with the bonds half made, and refined the lowest, which it also tried at 24 other places. Another learned potential climbed from 32 copies of the lowest tops. A second search began from a low pose of Hf(CH3O)(MeCp)2(NH2)* that DFT had relaxed. DFT tried 4 of the lowest paths, and a lower one may exist. Moves between sites and conformers are taken to be faster than the step. One calculator jumped between all these structures, which is the likely cause of any warning on its trajectory's energy.", "known_errors": ["Against 15 barriers of small molecules on Ru, Rh, Ir and NiAl, derived from measurements (three are those of functionals that match molecular beams, one of them RPBE), the mean absolute error was 0.41 eV (46% of the mean size) in rev-vdW-DF2, 0.50 (55%) in r²SCAN+rVV10, 0.35 (39%) in optB88-vdW and 0.16 (18%) in RPBE. On average rev-vdW-DF2 put the 7 from the gas 0.56 eV (77%) too low, the 5 splittings on the surface 0.29 eV (31%) too low and the 3 recombinations 0.28 eV (22%) too high. In rev-vdW-DF2, 29 differences between them of over 0.2 eV (0.87 on average) were 58% off, and 86% had the right sign. So rev-vdW-DF2 missed our pass mark (0.2 eV and 25%, with differences under 50% off and 85% right in sign). RPBE met it. Trends between faces are barely tested. No measured case had a halogen, a precursor or a large ligand, or was on Mo or a silicide.", "In all 26 whole reactions that were checked against tabulated enthalpies (of metal halides, carbonyls and RuO₄), all four methods put the way from the gaseous precursor to the film too far uphill, by a mean 1.6 to 1.9 eV a molecule (47% to 57% of the mean size). Their spread doesn't show this error, and how it's shared among the steps is unknown.", "A random 162 steps were searched again on PET-MAD alone, about three times as hard and from another seed. In rev-vdW-DF2 its top was over 0.1 eV lower (about 14% of a typical barrier) in 24, and that much higher in 11. Only 10 of the lower ones were converged saddles that lead to the products, and those were at most 0.5 eV lower.", "As a test of the program alone, VASP made r²SCAN+rVV10 single points on the same structures for 1099 steps of smaller fragments without spin. Its barriers differed from our DFT code's by a mean 0.004 eV (0.6% of their mean size), and by at most 0.03."], "outcome": "The top is a saddle that was converged on DFT's forces, with a negative curvature along its mode. DFT relaxations from its two sides gave the structures before and after it. Those could stop at 0.05 eV/Å, so either may be a shelf and no true minimum.", "top_above_the_reactants_eV": {"rev-vdW-DF2": 2.96, "r²SCAN+rVV10": 3.13, "optB88-vdW": 3.02, "RPBE": 2.0, "range": "1.13 eV, 41% of their mean size (0.17 eV without RPBE)"}, "reaction_energy_eV": {"rev-vdW-DF2": 2.08, "r²SCAN+rVV10": 1.97, "optB88-vdW": 2.05, "RPBE": 2.16, "range": "0.19 eV, 9% of their mean size (0.11 eV without RPBE)", "signs": "agree"}, "rates": {"about": "By transition-state theory, at kT/h over the highest in free energy of the top and the two sides, with no tunnelling, diffusion or count of equivalent paths. Where two fragments meet, a constant is per site, and is to be multiplied by both coverages. The adsorbate's atoms vibrate harmonically on a rigid slab, with imaginary modes and those under 50 cm⁻¹ raised to that, which understates the entropy of what is loosely bound.", "°C": [200, 300, 400], "forward": {"rev-vdW-DF2_zero_point_change_to_the_top_eV": -0.11, "rev-vdW-DF2_prefactor_over_the_top_at_300_°C_per_s": "2.4e+13", "log10_rate_constant_per_s": {"rev-vdW-DF2": [-17.1, -11.7, -8.0], "r²SCAN+rVV10": [-18.8, -13.2, -9.2], "optB88-vdW": [-17.7, -12.2, -8.4], "RPBE": [-9.3, -5.3, -2.6], "range": [9.5, 7.9, 6.6], "range_without_RPBE": [1.7, 1.5, 1.2]}}, "backward": {"rev-vdW-DF2_zero_point_change_to_the_top_eV": -0.01, "rev-vdW-DF2_prefactor_over_the_top_at_300_°C_per_s": "4.3e+13", "log10_rate_constant_per_s": {"rev-vdW-DF2": [4.3, 6.0, 7.1], "r²SCAN+rVV10": [1.4, 3.6, 5.1], "optB88-vdW": [3.4, 5.2, 6.5], "RPBE": [13.0, 13.1, 13.1], "range": [11.6, 9.5, 8.0], "range_without_RPBE": [2.9, 2.4, 2.0]}}}, "in_rev-vdW-DF2": {"apart": {"Hf(CH3O)(MeCp)2(NH2)*": "Hf to 4 Hf and 1 N; C to 1 Hf (×2); O to 1 Hf; N to 1 Hf", "Hf(CH3OH)(MeCp)2(NH)*": "Hf to 4 Hf and 1 N; C to 1 Hf (×2); H to 1 Hf; C to 2 Hf; O to 1 Hf; N to 1 Hf"}, "along_the_path": {"before": {"eV_against_the_top_on_the_structures_mesh": -1.23, "parting_N33–H34_Å": 1.04, "forming_O32–H34_Å": 2.8, "bonded": "N to 1 Hf"}, "top": {"eV_against_the_top_on_the_structures_mesh": 0.0, "parting_N33–H34_Å": 1.48, "forming_O32–H34_Å": 1.12, "bonded": "N to 1 Hf"}, "after": {"eV_against_the_top_on_the_structures_mesh": -0.33, "parting_N33–H34_Å": 2.66, "forming_O32–H34_Å": 1.08, "bonded": "N to 1 Hf"}}, "at_the_top": {"bonds_to_the_slab_Å": {"N33–Hf(s)": [2.14]}, "own_bonds_Å": {"Hf1–C6": 2.56, "C2–C6": 1.5, "Hf1–C7": 2.5, "C6–C7": 1.42, "Hf1–C9": 2.45, "C7–C9": 1.43, "Hf1–C11": 2.46, "C9–C11": 1.42, "Hf1–C13": 2.5, "C6–C13": 1.42, "C11–C13": 1.43, "Hf1–C19": 2.44, "C15–C19": 1.5, "Hf1–C20": 2.48, "C19–C20": 1.43, "Hf1–C22": 2.52, "C20–C22": 1.42, "Hf1–C24": 2.51, "C22–C24": 1.42, "Hf1–C26": 2.46, "C19–C26": 1.44, "C24–C26": 1.42, "Hf1–O32": 2.28, "C28–O32": 1.41, "Hf1–N33": 2.15, "Hf1–H34": 2.26}, "bader_charge_e": -0.59, "bader_charges_e": {"Hf1": 2.0, "C2": 0.02, "C6": -0.1, "C7": -0.16, "C9": -0.19, "C11": -0.16, "C13": -0.18, "C15": -0.02, "C19": -0.14, "C20": -0.16, "C22": -0.15, "C24": -0.16, "C26": -0.19, "C28": 0.52, "O32": -1.17, "N33": -1.44}, "work_function_eV": {"clean": 2.87, "with_it": 2.52}, "d_band_centre_of_the_bonded_atoms_when_clean_eV": 1.44, "moment_of_the_cell_μB": 0.65, "largest_move_of_a_slab_atom_Å": 0.26, "wavenumbers_cm-1": "689i 30 33 44 58 67 75 87 97 101 120 138 142 159 172 182 184 221 250 263 274 280 287 294 323 327 340 345 348 498 539 591 596 600 607 626 626 662 732 759 767 775 813 819 833 840 844 862 869 917 927 942 964 1004 1018 1020 1031 1040 1047 1055 1058 1064 1109 1129 1215 1221 1223 1228 1255 1319 1335 1347 1351 1370 1386 1387 1393 1403 1408 1419 1432 1437 1439 1459 1479 1491 1763 2800 2831 2855 2882 2894 2953 2968 2968 2993 3090 3119 3121 3122 3132 3137 3145 3150 3327", "structure_Å": "Hf1 0.00 0.00 4.32; C2 1.45 -3.23 3.48; H3 2.20 -2.87 2.76; H4 1.83 -4.18 3.89; H5 0.51 -3.45 2.94; C6 1.22 -2.23 4.58; C7 2.10 -1.19 4.98; H8 3.02 -0.91 4.46; C9 1.55 -0.54 6.13; H10 2.02 0.27 6.69; C11 0.33 -1.20 6.44; H12 -0.33 -0.96 7.27; C13 0.11 -2.21 5.47; H14 -0.73 -2.90 5.44; C15 -2.92 -1.07 2.84; H16 -3.82 -0.71 2.30; H17 -3.22 -1.97 3.39; H18 -2.13 -1.40 2.12; C19 -2.38 -0.01 3.75; C20 -2.33 -0.06 5.17; H21 -2.65 -0.91 5.78; C22 -1.79 1.16 5.65; H23 -1.61 1.41 6.70; C24 -1.51 1.99 4.54; H25 -1.11 2.99 4.58; C26 -1.88 1.27 3.36; H27 -1.76 1.61 2.33; C28 1.49 2.89 3.30; H29 1.52 3.39 4.28; H30 2.38 3.21 2.73; H31 0.59 3.24 2.76; O32 1.50 1.49 3.47; N33 0.44 -0.38 2.25; H34 1.20 0.85 2.60; H35 1.17 -1.10 2.25; Hf(s) 0.20 -0.24 0.13"}}, "notes": ["In RPBE the top lies below the reactants or the products, so the barrier is only the rise to the higher of those."], "doubts": ["Some of these results are doubtful; see the notes after them."], "notes_on_the_results": {"doubts": ["Hf(CH3OH)(MeCp)2(NH)* has a pose 0.30 eV lower in rev-vdW-DF2 that counts as broken, though its Hf–O distance is only 2.98 Å, so its energy depends on where a bond is taken to end."]}, "run_times": ["a search for a fragment's poses with the learned potential PET-MAD (155 atoms): 2,022 s on 16 vCPUs (AMD EPYC).", "a search for a step's saddles with the learned potential PET-MAD, 2 runs (155 atoms): 3,952 to 5,294 s each on 16 vCPUs (AMD EPYC, Intel Xeon).", "rev-vdW-DF2 search for a saddle and its ends in our DFT code, with the learned potential PET-MAD choosing the steps, 3 runs (155 atoms): 3,790 to 22,385 s each on 16 vCPUs (AMD EPYC, Intel Xeon).", "rev-vdW-DF2 relaxation of a slab in our DFT code (120 atoms): 125 s on 16 vCPUs (AMD EPYC).", "a run of our DFT code that needed more memory (120 atoms): 345 s on 16 vCPUs (AMD EPYC).", "rev-vdW-DF2 single point on a slab in our DFT code, with a search for lower electronic states, 2 runs (120 to 155 atoms): 1,014 to 1,102 s each on 32 vCPUs (AMD EPYC, Intel Xeon).", "r²SCAN+rVV10 single point on a slab in our DFT code, with a search for lower electronic states (120 atoms): 994 s on 16 vCPUs (Intel Xeon).", "optB88-vdW single point on a slab in our DFT code, with a search for lower electronic states (120 atoms): 323 s on 16 vCPUs (Intel Xeon).", "RPBE single point on a slab in our DFT code, with a search for lower electronic states (120 atoms): 226 s on 16 vCPUs (Intel Xeon).", "rev-vdW-DF2 single point on a slab in our DFT code, with a search for lower electronic states (120 atoms): 122 s on 16 vCPUs (AMD EPYC).", "searches for saddles and their ends with a learned potential, and not DFT (155 atoms): 20 s on one shared H100.", "r²SCAN+rVV10 single point on a slab in our DFT code, with a search for lower electronic states (155 atoms): 1,239 s on 32 vCPUs (AMD EPYC).", "optB88-vdW single point on a slab in our DFT code, with a search for lower electronic states (155 atoms): 1,524 s on 32 vCPUs (Intel Xeon).", "RPBE single point on a slab in our DFT code, with a search for lower electronic states (155 atoms): 729 s on 32 vCPUs (AMD EPYC).", "rev-vdW-DF2 force constants of an adsorbate by finite differences in our DFT code, 6 runs (155 atoms): 2,782 to 13,589 s each on 16 vCPUs (AMD EPYC, Intel Xeon)."]}